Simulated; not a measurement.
{"material": "amorphous SiO₂/largely crystalline HfO₂ with an oxide layer of 50% Ac and 50% Tl, at 3.6×10¹⁴ cations/cm²", "family": "thinner and thicker dipole layers between amorphous silica and largely crystalline hafnia", "design": {"dopant": "Ac", "codopant": "Tl", "share": 50, "cations": 4}, "added_cations_1e14_per_cm2": {"Ac": 1.81, "Tl": 1.81}, "method": "Learned potentials made this structure. NEP89 quenched the two films, and PET-MAD relaxed them, and then, with every mass set to 25 u, melted the middle of the stack at 5000 K, held it at 3200 K for 4.5 ps, cooled it to 1400 K in 9 ps and then to 100 K, and relaxed it. r²SCAN at 500 eV (PAW, Γ point, dipole correction) then relaxed it for up to 12 steps, towards 0.12 eV/Å. Atoms tagged 0 stayed where the potentials put them, and those tagged 2 moved as one body. The undoped stacks' and crystalline oxides' values were calculated beforehand in the DFT code, with the same PAW files. A threshold shift is the vacuum step of a blank, which is the same stack with a layer of HfO₂, less this stack's. The blank's layer has as many cations as this one. What HSE06 adds to the blank is taken from a blank with eight. No cell was tested for whether bonds still join the silica to the hafnia.", "check_against_measurements": "At this dose the method failed its check. With La, Al and Y, mean shifts from the blank were 0.165 V off, where predicting no shift gives 0.166, though the three came out in the measured order. From the stack with no layer, which wasn't the check's zero, they were 0.05 V off. The measured values were interpolated or scaled from other doses, and the other elements and quantities are unchecked at this one. No measured shift was compared for Ac. No measured shift was compared for Tl.", "limits": "There is no silicon channel, gate metal or fixed charge, and the layer was put at the interface by hand. The potentials have no explicit long-range electrostatics. PET-MAD's energies favour large dipoles more than r²SCAN's do, so it probably exaggerates differences between layers. The slab's free faces can set its gap. The melt's height is fixed by an assumed volume for each oxide, which the added thickness mostly repeats.", "note": "This is one small glass. Its step scatters from glass to glass by 0.6 to 1.2 V, depending on the layer, so only the mean of many is a prediction. A state's shares are as the DFT code divides it among the atoms, and another division would give other shares.", "zero_of_the_shifts": "The blank only adds HfO₂ to HfO₂, which should shift nothing, yet its vacuum step lies 0.21 ± 0.05 V from that of the stack with no layer, for an unknown cause. So the zero of these shifts is unsure by about that much, and those from the blank were mostly more negative than the measured ones.", "threshold_shift_of_all_cells_V": {"mean": -0.551, "standard_error": 0.073, "cells": 127, "mean_from_the_stack_with_no_layer": -0.332}, "r2SCAN": {"vacuum_step_hafnia_less_silica_eV": -0.389, "slab_gap_eV": 4.187, "highest_filled_state_shares": {"Si": 0.0, "O": 0.78, "Hf": 0.04, "Ac": 0.0, "Tl": 0.18}, "lowest_empty_state_shares": {"Si": 0.02, "O": 0.42, "Hf": 0.13, "Ac": 0.01, "Tl": 0.43}, "threshold_shift_V": -0.623, "largest_force_left_eV_per_angstrom": 0.111, "dopants": {"Ac": {"effective_coordination_number": 6.01, "oxygen_bond_angstrom": 2.544, "share_of_its_oxygens_on_Si": 0.31, "share_of_its_oxygens_on_Hf": 0.77}, "Tl": {"effective_coordination_number": 2.01, "oxygen_bond_angstrom": 2.449, "share_of_its_oxygens_on_Si": 0.0, "share_of_its_oxygens_on_Hf": 1.0}}, "Si_O_Si_bridges": 48, "oxygens_on_one_Si": 1, "O_O_bonds": 0}, "structure_from_the_learned_potentials": {"cell_angstrom": [10.5, 10.5, 28.0], "elements": "Si O Si Si Si O O O O Si O O Si O O O O O Si O O Si O O Si Si O Si O Si O O O O Si O O Si O Si O O O Si Si O Si Si Si O Si O O O Si O O O O O O O O Si O O O O O Si O O Hf O Hf O O O O O O Hf O O O Hf Hf O Hf O O Hf Hf Hf O O Hf O Hf O O Hf Hf Hf O Hf O O O Hf O O Hf Hf Hf O O O O O O Hf O O Hf O O O O O O O O O O Hf O O Hf Hf O O O O O O Ac Tl O Ac Tl O", "tags": "00001001110001000001110011011001110110111000011011000011100110111100100022121212221221212222211121112112212222112212212112211122222111111211111111111111", "positions_angstrom": [[8.664, 9.329, 6.191], [10.185, 8.838, 6.13], [7.684, 6.596, 6.044], [7.259, 2.282, 8.47], [7.927, 8.808, 11.576], [2.057, 10.131, 6.112], [5.978, 1.662, 7.676], [2.743, 5.46, 11.17], [4.47, 7.35, 11.877], [2.797, 2.38, 9.018], [9.453, 3.037, 5.197], [3.985, 9.291, 7.587], [4.941, 5.082, 6.217], [10.171, 10.326, 9.461], [10.035, 4.465, 7.446], [1.264, 8.725, 8.176], [8.048, 9.364, 7.711], [1.68, 3.224, 8.243], [7.469, 8.053, 8.51], [6.443, 9.021, 12.243], [3.582, 7.295, 9.427], [2.202, 9.885, 12.115], [6.226, 5.941, 5.701], [8.746, 0.332, 5.58], [5.278, 4.344, 9.114], [3.984, 6.361, 10.693], [8.416, 2.32, 7.354], [9.191, 0.732, 10.382], [4.168, 3.188, 9.275], [5.539, 1.998, 6.13], [4.389, 0.881, 5.86], [0.372, 5.975, 12.216], [0.172, 8.007, 10.725], [7.904, 1.406, 9.669], [3.386, 0.126, 6.901], [2.218, 2.044, 10.471], [0.492, 4.843, 9.896], [2.026, 5.938, 6.064], [8.578, 10.288, 11.542], [4.913, 8.914, 11.73], [6.764, 3.7, 9.074], [6.88, 1.986, 5.207], [7.811, 8.13, 5.443], [4.512, 8.522, 8.888], [0.859, 4.606, 8.36], [10.101, 1.87, 11.101], [1.117, 2.046, 11.641], [1.22, 8.806, 6.554], [1.22, 4.983, 11.312], [5.202, 5.348, 10.379], [9.922, 4.499, 5.817], [8.8, 5.603, 5.422], [1.813, 5.718, 7.665], [5.887, 7.891, 8.37], [0.053, 7.607, 12.467], [1.183, 3.596, 12.213], [8.876, 7.914, 12.541], [4.932, 5.23, 7.821], [3.539, 5.602, 5.599], [2.049, 9.721, 10.504], [1.579, 0.814, 12.587], [0.9, 5.006, 5.301], [4.874, 9.429, 10.188], [0.76, 9.112, 9.685], [7.82, 8.157, 10.087], [10.484, 7.17, 14.156], [4.967, 3.49, 5.906], [1.839, 7.519, 5.811], [1.354, 8.69, 12.853], [8.409, 1.913, 5.783], [7.998, 6.759, 7.658], [3.024, 1.074, 8.145], [6.188, 5.294, 21.277], [7.299, 3.544, 20.987], [7.181, 1.662, 17.349], [10.021, 0.041, 20.789], [8.329, 7.576, 17.474], [7.63, 1.794, 22.801], [0.763, 3.978, 16.966], [4.821, 1.791, 22.753], [10.02, 3.536, 20.785], [3.523, 0.041, 22.376], [8.806, 5.088, 18.44], [2.051, 0.04, 20.984], [7.301, 0.046, 20.987], [10.074, 0.166, 18.64], [0.936, 1.791, 21.266], [2.973, 7.479, 17.616], [0.938, 8.791, 21.268], [2.379, 8.792, 22.798], [2.378, 1.794, 22.792], [8.776, 3.541, 22.374], [0.938, 5.29, 21.267], [10.259, 3.558, 18.601], [9.797, 9.516, 15.027], [7.16, 8.58, 15.305], [6.188, 8.795, 21.275], [8.344, 5.658, 15.53], [7.243, 5.48, 17.227], [8.158, 10.304, 17.865], [4.772, 0.044, 20.793], [4.614, 6.95, 18.667], [9.893, 6.963, 18.668], [8.775, 0.043, 22.376], [7.632, 5.292, 22.803], [2.022, 5.63, 17.281], [10.073, 1.792, 22.745], [4.822, 5.292, 22.751], [2.05, 7.041, 20.985], [6.185, 1.794, 21.276], [6.374, 3.633, 17.094], [0.257, 8.785, 19.068], [3.524, 7.04, 22.377], [3.521, 3.541, 22.376], [8.876, 7.697, 15.341], [10.018, 7.04, 20.785], [4.822, 8.791, 22.748], [5.847, 8.579, 19.041], [2.379, 5.291, 22.797], [7.808, 1.494, 15.432], [0.661, 1.816, 19.208], [8.778, 7.041, 22.376], [7.632, 8.797, 22.802], [0.55, 0.161, 16.961], [4.905, 3.503, 18.671], [0.297, 6.877, 16.882], [4.77, 7.041, 20.792], [10.074, 5.289, 22.742], [4.77, 3.541, 20.793], [2.051, 3.543, 20.98], [10.074, 8.786, 22.745], [0.029, 2.242, 14.47], [6.199, 1.962, 19.128], [3.6, 5.081, 18.394], [3.695, 2.414, 17.586], [4.122, 1.256, 16.047], [0.786, 5.415, 19.128], [7.3, 7.045, 20.992], [9.723, 0.936, 15.576], [6.69, 8.952, 17.222], [3.785, 9.775, 12.526], [6.033, 5.346, 19.113], [3.005, 10.397, 15.345], [4.707, 2.397, 14.633], [2.305, 5.519, 15.342], [5.796, 6.923, 17.01], [0.123, 4.57, 14.651], [4.594, 4.812, 14.45], [9.155, 2.126, 17.634], [1.651, 8.665, 15.631], [6.588, 1.711, 13.284], [5.73, 0.253, 16.794]]}, "structure_after_r2SCAN": {"cell_angstrom": [10.5, 10.5, 28.0], "elements": "Si O Si Si Si O O O O Si O O Si O O O O O Si O O Si O O Si Si O Si O Si O O O O Si O O Si O Si O O O Si Si O Si Si Si O Si O O O Si O O O O O O O O Si O O O O O Si O O Hf O Hf O O O O O O Hf O O O Hf Hf O Hf O O Hf Hf Hf O O Hf O Hf O O Hf Hf Hf O Hf O O O Hf O O Hf Hf Hf O O O O O O Hf O O Hf O O O O O O O O O O Hf O O Hf Hf O O O O O O Ac Tl O Ac Tl O", "tags": "00001001110001000001110011011001110110111000011011000011100110111100100022121212221221212222211121112112212222112212212112211122222111111211111111111111", "positions_angstrom": [[8.664, 9.329, 6.191], [10.185, 8.838, 6.13], [7.684, 6.596, 6.044], [7.259, 2.282, 8.47], [7.897, 8.884, 11.552], [2.057, 10.131, 6.112], [5.978, 1.662, 7.676], [2.719, 5.533, 11.195], [4.467, 7.418, 11.856], [2.799, 2.383, 9.026], [9.453, 3.037, 5.197], [3.985, 9.291, 7.587], [4.941, 5.082, 6.217], [10.17, 10.383, 9.407], [10.035, 4.465, 7.446], [1.264, 8.725, 8.176], [8.048, 9.364, 7.711], [1.68, 3.224, 8.243], [7.469, 8.053, 8.51], [6.417, 9.122, 12.199], [3.576, 7.304, 9.415], [2.166, 9.977, 12.108], [6.226, 5.941, 5.701], [8.746, 0.332, 5.58], [5.274, 4.352, 9.122], [3.974, 6.399, 10.704], [8.416, 2.32, 7.354], [9.204, 0.776, 10.359], [4.177, 3.184, 9.257], [5.539, 1.998, 6.13], [4.389, 0.881, 5.86], [0.352, 6.093, 12.23], [0.132, 8.091, 10.729], [7.889, 1.406, 9.658], [3.386, 0.126, 6.901], [2.224, 2.096, 10.485], [0.495, 4.917, 9.886], [2.026, 5.938, 6.064], [8.606, 10.334, 11.518], [4.886, 8.994, 11.712], [6.763, 3.711, 9.054], [6.88, 1.986, 5.207], [7.811, 8.13, 5.443], [4.512, 8.522, 8.888], [0.859, 4.606, 8.36], [10.098, 1.95, 11.028], [1.092, 2.14, 11.632], [1.22, 8.806, 6.554], [1.186, 5.08, 11.327], [5.174, 5.358, 10.386], [9.922, 4.499, 5.817], [8.8, 5.603, 5.422], [1.813, 5.718, 7.665], [5.887, 7.891, 8.37], [0.004, 7.727, 12.49], [1.141, 3.687, 12.195], [8.815, 7.98, 12.524], [4.932, 5.23, 7.821], [3.539, 5.602, 5.599], [2.025, 9.789, 10.494], [1.536, 0.904, 12.573], [0.9, 5.006, 5.301], [4.847, 9.47, 10.156], [0.746, 9.164, 9.678], [7.806, 8.192, 10.078], [10.387, 7.355, 14.171], [4.967, 3.49, 5.906], [1.839, 7.519, 5.811], [1.308, 8.801, 12.85], [8.409, 1.913, 5.783], [7.998, 6.759, 7.658], [3.024, 1.074, 8.145], [5.934, 5.669, 21.263], [7.045, 3.919, 20.972], [6.958, 2.007, 17.33], [9.766, 0.416, 20.775], [8.142, 7.914, 17.451], [7.376, 2.17, 22.786], [0.537, 4.312, 16.977], [4.567, 2.166, 22.738], [9.766, 3.912, 20.77], [3.269, 0.416, 22.361], [8.586, 5.464, 18.458], [1.797, 0.415, 20.969], [7.047, 0.421, 20.973], [9.854, 0.537, 18.622], [0.682, 2.166, 21.252], [2.774, 7.806, 17.598], [0.684, 9.166, 21.254], [2.125, 9.167, 22.784], [2.124, 2.169, 22.777], [8.521, 3.916, 22.359], [0.683, 5.665, 21.252], [10.012, 3.915, 18.598], [9.637, 9.766, 14.971], [7.017, 8.87, 15.284], [5.934, 9.17, 21.261], [8.162, 5.947, 15.53], [7.051, 5.835, 17.22], [7.952, 10.648, 17.843], [4.518, 0.419, 20.778], [4.42, 7.312, 18.654], [9.698, 7.324, 18.65], [8.521, 0.418, 22.361], [7.378, 5.667, 22.788], [1.829, 5.94, 17.307], [9.819, 2.167, 22.731], [4.568, 5.668, 22.737], [1.796, 7.416, 20.97], [5.931, 2.169, 21.262], [6.182, 3.994, 17.073], [0.042, 9.155, 19.054], [3.27, 7.415, 22.362], [3.267, 3.916, 22.361], [8.726, 7.953, 15.317], [9.764, 7.415, 20.771], [4.567, 9.166, 22.734], [5.638, 8.94, 19.005], [2.124, 5.666, 22.783], [7.595, 1.807, 15.414], [0.43, 2.182, 19.193], [8.523, 7.416, 22.362], [7.377, 9.172, 22.788], [0.314, 0.502, 16.932], [4.702, 3.875, 18.638], [0.118, 7.205, 16.871], [4.516, 7.416, 20.778], [9.819, 5.664, 22.727], [4.516, 3.916, 20.779], [1.796, 3.918, 20.966], [9.819, 9.161, 22.73], [-0.21, 2.446, 14.362], [5.97, 2.327, 19.107], [3.375, 5.446, 18.47], [3.532, 2.837, 17.465], [3.958, 1.621, 15.962], [0.566, 5.772, 19.122], [7.046, 7.42, 20.978], [9.495, 1.18, 15.511], [6.508, 9.288, 17.178], [3.756, 9.856, 12.493], [5.821, 5.711, 19.093], [2.797, 10.819, 15.23], [4.593, 2.732, 14.542], [2.206, 5.754, 15.393], [5.591, 7.267, 16.985], [-0.006, 4.809, 14.649], [4.468, 5.21, 14.5], [8.903, 2.484, 17.659], [1.514, 9.007, 15.672], [6.472, 2.098, 13.252], [5.521, 0.581, 16.76]]}, "run_times": ["melt and quench of 2 cells with the learned potential PET-MAD, 64 runs (152 atoms): 2,760 to 8,044 s each on 4 vCPUs (AMD EPYC).", "r²SCAN relaxation, 127 runs (152 atoms): 263 to 1,882 s each on 16 vCPUs (AMD EPYC, Intel Xeon).", "HSE06 single point, 4 runs (152 atoms): 665 to 1,235 s each on 16 vCPUs (AMD EPYC, Intel Xeon)."]}